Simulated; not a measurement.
{"formula": "LiLa2IrO6", "space_group": "P2_1/c", "property": "refractive index and optical absorption", "method": {"name": "r²SCAN by independent particles, moved to HSE06's gap, without excitons, local fields, phonons or spin–orbit coupling", "program": "dft", "known_error": "We have no test on magnets, and in our tests on 54 other crystals with direct gaps over 1.2 eV, it missed the refractive index measured below the gap by 3% on average."}, "notes": ["Spin–orbit coupling, which is left out, may change the gap and this spectrum.", "The onsets share the error of HSE06's gap. In our one test on a magnet of a 4d or 5d metal HSE06's gap was about 2 eV wider than the measured one, and in 44 magnetic insulators of 3d metals it missed by 0.7 eV on average.", "The remaining notes are on the crystal's structure and ground state.", "The magnetic orders were compared without spin–orbit coupling, which is strong on Ir, and can change which is lowest.", "r²SCAN can choose the wrong magnetic order, or give one to a crystal that really has none."], "caution": "Some of these results are doubtful; see the notes after them.", "values": {"refractive_index_at_long_wavelengths": 2.55, "electronic_permittivity": 6.51, "refractive_index_at_589_nm": 2.37, "refractive_index_at_589_nm_by_polarisation": {"at 61° from a": 2.25, "at 27° from c": 2.12, "along b": 2.81}, "birefringence_at_long_wavelengths": 0.179, "birefringence_at_589_nm": 0.697, "abbe_number": null, "onset_of_direct_absorption_at_1_per_μm_eV": 1.64, "onset_above_band_gap_eV": 0.06, "onset_of_direct_absorption_at_10_per_μm_eV": 1.7, "direct_absorption_at_589_nm_per_μm": 20, "efficiency_of_an_ideal_solar_cell_0.5_μm_thick_by_direct_absorption_percent": 26.0}, "structure": {"cell": {"a": 5.528, "b": 5.627, "c": 9.566, "beta": 124.04}, "sites": [["Li", "2a", 0, 0, 0], ["La", "4e", 0.2366, 0.0505, 0.7456], ["Ir", "2d", 0.5, 0, 0.5], ["O", "4e", 0.1663, 0.1993, 0.4558], ["O", "4e", 0.2679, 0.7203, 0.4592], ["O", "4e", 0.3325, 0.0171, 0.2541]], "relaxed_in": "r²SCAN", "starting_structure": "a measured one from the Crystallography Open Database"}, "ground_state": {"method": "r²SCAN", "program": "dft", "energy_above_hull_meV_per_atom": 0, "magnetic_order": "antiferromagnetic"}, "notes_on_the_results": {"notes": ["Every transition is moved up by 1.20 eV, which makes the least direct gap 1.61 eV, as in HSE06. The band gap in HSE06 is 1.59 eV, and without phonons nothing is absorbed between the two.", "The transition across r²SCAN's least direct gap is forbidden or nearly so: its Kane energy 2|p|²/m is under 0.01 eV. No transition at that point up to 3.0 eV higher has a mean Kane energy of 1 eV. But absorption is strong just above that gap, so the transition across the least direct gap doesn't describe the edge.", "The polarisations' onsets lie close together: their spread, from where one reaches 1 per μm to where all do, is 0.06 eV.", "Up to 9 eV, the mean ε₂, smoothed, has 5 peaks, of which the lowest in energy and the most prominent are 9.4 at 1.8 eV, 2.4 at 2.5 eV, 4.6 at 3.6 eV and 6.2 at 7.8 eV.", "Light of 589 nm lies above the direct gap, so the index there is the real part of a complex one, which we haven't tested and which can change fast with the wavelength. The mean index rises by 0.8918 from 656 to 486 nm, for an Abbe number of 1.5, which doesn't count, since the crystal absorbs at or near those wavelengths.", "Sunlight (AM1.5G) offers 25.9 mA/cm² above the band gap of 1.59 eV, of which a film 500 nm thick on a mirror, with no reflection at its front, absorbs 22.0. With only the radiative loss of a perfect absorber with that gap, a film's efficiency would be 26.0%. That is as uncertain as the absorption near the edge.", "The shift exceeds the gap that it corrects, so the strength of the absorption near the edge is uncertain. Where that absorption is strong, the index is uncertain too, even at long wavelengths. In a magnet one shift for all transitions is crude, and those within an ion's own shell, which colour many such crystals, are missing. Its magnetic order, with its orbitals, has less symmetry than the given structure, and so adds to any difference between polarisations. Domains, or warmth, would average that part out. If p, d or f levels of Ir form a band edge, spin–orbit coupling mixes them, which can brighten a weak or forbidden transition, though not one that parity forbids. r²SCAN misplaces the f levels of La, so the transitions from or to them are unreliable.", "HSE06 can hold up moments and open a false gap in a compound of a 4d or 5d metal that is really a metal, as many ruthenates and molybdates are.", "The remaining notes are on the crystal's structure and ground state.", "The ground state's band edges weren't searched for again with spin–orbit coupling, so its gap with that may be too wide.", "Without a U, the gap in r²SCAN of a compound with moments on an open d shell can be several times too narrow.", "By the formula's charges, its Ir has four 5d electrons, and in an octahedron spin–orbit coupling usually leaves such an ion with no moment (J = 0). So the real crystal may well have no moments on Ir, and no order of them. In our tests K₂OsBr₆ and Ba₂YIrO₆ kept their moments even with the coupling, though both are really non-magnetic (Warzanowski et al., doi:10.1103/PhysRevB.108.125120, 2023; and Hammerath et al., arXiv:1707.06027, 2017)."]}, "run_times": {"this_property": ["HSE06 single point with band energies (40 atoms, 18 k-points, bands at 7 k-points, spin-polarised): 2.5 min on 32 vCPUs (AMD EPYC).", "r²SCAN single point with independent-particle optics, 2 runs (40 atoms, 96 k-points, spin-polarised): 2.0 min (1 k-point for the optics, 162 empty bands) and 1.7 h (226 empty bands) on 16 vCPUs (AMD EPYC).", "Together these used 29 vCPU-hours."]}}